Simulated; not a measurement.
{"formula": "PtAu2", "space_group": "R-3m", "property": "electric field gradients and quadrupole couplings", "method": {"name": "r²SCAN", "program": "dft", "known_error": "These runs use's own PAW data, which differ from the ground state's."}, "notes": ["The gradients are for atoms at rest. Vzz is the tensor's principal value of largest size. A coupling is the size of eQVzz/h, for the isotope's tabulated quadrupole moment Q (Stone, IAEA, INDC(NDS)-0833, 2021). A site's number counts its element's sites in the structure's order.", "Spin–orbit coupling is left out, which can move the gradients at and beside Pt and Au. In our tests it moved some heavy elements' by next to nothing, and Bi's in Bi₂Se₃ by over half."], "caution": "Some of these results are doubtful; see the notes after them.", "values": {"sites": {"Pt1": {"Vzz_1e21_V_per_m2": -4.79, "asymmetry": 0.0}, "Pt2": {"Vzz_1e21_V_per_m2": -3.86, "asymmetry": 0.0}, "Au1": {"Vzz_1e21_V_per_m2": -1.57, "asymmetry": 0.0, "Vzz_axis": "along c", "isotope": "197Au", "quadrupole_coupling_size_MHz": 20.7, "highest_NQR_line_MHz": 10.4}, "Au2": {"Vzz_1e21_V_per_m2": -1.17, "asymmetry": 0.0, "Vzz_axis": "along c", "isotope": "197Au", "quadrupole_coupling_size_MHz": 15.4, "highest_NQR_line_MHz": 7.72}}}, "structure": {"cell": {"a": 2.845, "c": 42.852}, "sites": [["Pt", "3a", 0, 0, 0], ["Pt", "3b", 0, 0, 0.5], ["Au", "6c", 0, 0, 0.1119], ["Au", "6c", 0, 0, 0.2782]], "relaxed_in": "r²SCAN", "starting_structure": "a calculated one from the Alexandria database"}, "ground_state": {"method": "r²SCAN", "program": "dft", "energy_above_hull_meV_per_atom": 19, "magnetic_order": "none"}, "notes_on_the_results": {"notes": ["At Au1, a coarser mesh of k-points changes the gradient by 18%.", "At Au2, a coarser mesh of k-points changes the gradient by 22%.", "By Löwdin's projections in the DFT code, Au1's d orbitals hold 9.75 electrons, and dxy + dx²−y² − (dxz + dyz)/2 − dz² is 0.00, with z along the axis of Vzz; Au2's d orbitals hold 9.75 electrons, and dxy + dx²−y² − (dxz + dyz)/2 − dz² is +0.01, with z along the axis of Vzz. These counts move charge from anions to cations, so they compare only between sites with like neighbours, and to about 0.03 electron. A positive imbalance makes Vzz more positive, but uneven p orbitals, which aren't counted, often outweigh it.", "The gradient at Pt1 and Pt2 is what is left of large parts that cancel.", "The gradient at Au1 and Au2 is less sure than the known error says. Those of linear gold(I) were 11 to 38% too small, and those of square-planar gold(III) up to 1.9 mm/s off, most of all where the measured one is near zero.", "At Pt1 and Pt2, a coarser mesh of k-points may change the gradient by up to a quarter, or by 0.04 × 10²¹ V/m² where it is small.", "We haven't compared a gradient at Pt1 and Pt2 with measurement, so the known error doesn't cover it.", "The remaining notes are on the crystal's structure and ground state.", "Another structure of this formula, one from Alexandria in space group P-3m1, lies 6 meV per atom below the crystal."]}, "run_times": {"this_property": ["r²SCAN single point with electric field gradients (6 atoms, 4,232 k-points): 97 s on 4 vCPUs (Intel Xeon).", "r²SCAN single point with electric field gradients on a coarser k-mesh as a check (6 atoms, 1,936 k-points): 25 s on 4 vCPUs (Intel Xeon).", "r²SCAN single point (6 atoms, 1,323 k-points): 28 s on 4 vCPUs (Intel Xeon).", "Together these used 10 vCPU-minutes."]}}